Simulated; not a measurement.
{"formula": "SO3", "space_group": "P2_1/c", "property": "effective masses", "method": {"name": "r²SCAN+rVV10 without spin–orbit coupling or phonons, as the bare bands' conductivity masses, averaged over each edge's carriers at 300 K", "program": "The DFT code and BoltzTraP2 26.3.1"}, "notes": ["A carrier's mass is the harmonic mean over directions.", "The distance to the next band is the least at one k-point, among the states within 0.1 eV of the edge.", "Coordinates of k are in the reciprocal axes of the conventional cell.", "The remaining notes are on the crystal's structure and ground state.", "The gap in r²SCAN+rVV10 is typically 20 to 30% too narrow, by our tests."], "caution": "Some of these results are doubtful; see the notes after them.", "structure": {"cell": {"a": 6.062, "b": 4.03, "c": 8.85, "beta": 109.95}, "sites": [["S", "4e", 0.1807, 0.024, 0.295], ["O", "4e", 0.0029, 0.2268, 0.6645], ["O", "4e", 0.2868, 0.1961, 0.4403], ["O", "4e", 0.2977, 0.6472, 0.7059]], "relaxed_in": "r²SCAN+rVV10", "starting_structure": "a measured one from the Crystallography Open Database"}, "values": {"electron_mass_mₑ": 0.81, "electron_masses_by_direction_mₑ": {"along b": 0.73, "normal to the bc plane": 0.76, "along c": 0.99}, "electron_density_of_states_mass_mₑ": 0.8, "effective_density_of_conduction_states_at_300_K_per_cm3": 1.8e+19, "conduction_bottom_at": "Γ", "distance_to_the_next_conduction_band_eV": 0.7, "hole_mass_mₑ": 4.9, "hole_masses_by_direction_mₑ": {"at 4° from the normal to the ab plane": 3.1, "along b": 5.3, "at 4° from a": 9.6}, "hole_density_of_states_mass_mₑ": 4.7, "effective_density_of_valence_states_at_300_K_per_cm3": 2.6e+20, "valence_top_at": "zone-boundary point k = (0.5, 0, 0)", "distance_to_the_next_valence_band_eV": 0.06}, "ground_state": {"method": "r²SCAN+rVV10", "program": "dft", "energy_above_hull_meV_per_atom": 0, "magnetic_order": "none"}, "notes_on_the_results": {"notes": ["The remaining notes are on the crystal's structure and ground state.", "Its volume ends 8% smaller than in the measured structure from which it began. The calculation leaves out thermal and zero-point expansion."], "on_the_method": {"known_error": "We have no test on bands as narrow as its holes', whose masses depend strongly on the functional, and whose real carriers often hop as small polarons, while in our tests the electrons' masses of 12 semiconductors were 8% off HSE06's."}}, "run_times": {"this_property": ["r²SCAN+rVV10 single point with band energies, 5 runs (16 atoms, 50 k-points): from 5 s (bands at 75 k-points) to 18 s (bands at 320 k-points) on 16 vCPUs, summing to 74 s.", "BoltzTraP2, band interpolation and Boltzmann transport (16 atoms, 6 bands, 523 irreducible k-points): 7 s on 4 vCPUs (AMD EPYC).", "Together these used 20 vCPU-minutes."]}}